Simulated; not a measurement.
{"material": "amorphous Si₆₇Zr₁₇Al₉Mg₇ oxynitride with 28% N", "nominal_atomic_percent": {"Al": 3.39, "Mg": 2.64, "N": 17.45, "O": 44.87, "Si": 25.25, "Zr": 6.41}, "how_its_cells_were_made": "The learned potential PET-MAD-S 1.6 cooled 6 melts of about 100 atoms (starting temperature 3700 to 4500 K) at 81 to 99 K/ps, with its pressure corrected to DFT's, to 45% of their starting temperature, and then to 300 K in a few ps. VASP, in r²SCAN+rVV10 without spin, then relaxed each glass's atoms and volume at 0 K. Springs kept the hot anions from pairing. So fast a quench leaves more disorder than a real glass has, and the composition may really crystallise or unmix.", "cell": "Number 2 of 6. One cell's values scatter about the glass's.", "atoms_in_the_cell": {"Al": 4, "Mg": 2, "N": 18, "O": 45, "Si": 25, "Zr": 7}, "structure": {"method": "A learned potential's quench, last relaxed in r²SCAN+rVV10 by our DFT code.", "cubic_cell_side_angstrom": 10.877, "positions_angstrom": {"Al": [[1.35, 7.29, 3.75], [1.67, 5.75, 9.14], [4.58, 7.36, 6.7], [1.21, 8.09, 6.95]], "Mg": [[8.71, 8.43, 10.28], [0.98, 0.43, 8.4]], "N": [[9.91, 10.17, 5.17], [8.01, 9.36, 8.63], [2.53, 4.73, 7.96], [1.06, 5.64, 2.93], [0.18, 8.56, 3.01], [9.11, 4.52, 0.6], [7.02, 9.85, 5.4], [1.12, 7.98, 0.56], [9.64, 9.83, 0.65], [4.47, 1.51, 0.38], [8.41, 0.93, 6.98], [5.79, 8.17, 3.38], [4.72, 6.81, 1.16], [8.88, 6.63, 7.29], [5.97, 7.59, 7.88], [6.82, 3.36, 10.59], [9.63, 7.18, 1.01], [2.17, 2.04, 9.04]], "O": [[5.86, 8.86, 10.26], [8.94, 1.68, 0.61], [0.61, 0.94, 0.26], [6.16, 2.82, 4.5], [10.82, 3.05, 9.99], [10.83, 3.45, 4.34], [4.21, 4.17, 1.33], [4.4, 5.62, 6.06], [7.21, 0.8, 9.45], [8.4, 1.42, 4.47], [4.73, 5.37, 9.84], [3.41, 7.96, 9.94], [1.7, 5.33, 5.36], [5.49, 5.45, 3.6], [8.61, 8.1, 4.1], [0.36, 7.75, 5.35], [2.51, 3.36, 3.9], [3.99, 10.33, 3.65], [7.29, 6.22, 2.07], [4.81, 0.74, 5.77], [4.61, 8.89, 5.69], [4.1, 9.4, 1.17], [1.17, 9.82, 6.86], [1.24, 7.48, 8.68], [4.69, 3.03, 8.34], [8.72, 4.33, 8.73], [8.27, 4.2, 5.89], [1.62, 0.38, 4.65], [1.68, 9.95, 9.5], [2.39, 5.59, 10.81], [6.77, 6.98, 5.5], [0.03, 5.53, 9.79], [10.48, 4.18, 7.01], [2.96, 2.61, 6.43], [2.78, 7.2, 6.76], [3.84, 1.8, 2.7], [0.25, 1.29, 6.63], [6.6, 0.7, 2.75], [2.07, 2.93, 0.84], [9.82, 0.45, 9.26], [3.03, 7.76, 3.9], [7.58, 6.5, 10.37], [6.58, 5.21, 7.32], [5.48, 10.18, 7.84], [7.7, 3.08, 2.42]], "Si": [[3.04, 3.04, 8.0], [3.98, 5.46, 0.38], [1.31, 2.24, 10.44], [8.37, 0.15, 8.49], [9.94, 0.48, 0.07], [3.61, 2.66, 1.31], [0.53, 10.84, 5.74], [1.29, 4.37, 4.06], [10.58, 8.64, 1.37], [9.09, 4.99, 7.17], [5.51, 10.29, 6.2], [6.37, 9.04, 8.69], [7.08, 8.34, 4.54], [8.38, 6.11, 0.89], [5.77, 6.63, 2.52], [7.17, 1.99, 3.51], [1.83, 8.5, 9.99], [10.12, 8.67, 4.38], [2.8, 5.49, 6.5], [9.86, 4.3, 9.92], [4.55, 8.25, 0.18], [4.24, 8.78, 3.98], [8.39, 0.07, 5.56], [8.1, 3.06, 0.83], [7.26, 6.79, 7.11]], "Zr": [[6.18, 4.64, 5.25], [3.2, 1.59, 4.72], [0.56, 6.02, 1.02], [5.63, 1.89, 9.67], [6.58, 5.01, 9.39], [4.87, 0.18, 1.92], [9.84, 2.69, 5.85]]}}, "density": {"method": "The volume that VASP's r²SCAN+rVV10 gave after the learned potential's quench.", "known_error": "It was 4% from the measured density (root mean square) in 45 oxide glasses and dense films.", "g_per_cm3": 3.19}, "thermal_conductivity": {"method": "Calculated by the harmonic theory of Allen and Feldman, in r²SCAN+rVV10 without spin, by our plane-wave PAW DFT code. That relaxed the cell's atoms again at its volume, to 0.003 eV/Å, and found its force constants by perturbation theory, at 500 eV and Γ. They were interpolated to 4×4×4 wavevectors, with the long-ranged forces of the Born charges. A mode's diffusivity sums its couplings to the others by the heat flux, and we gave that sum's delta function a Gaussian's standard deviation of 1.5 meV, which is four spacings of the lower half of the modes. The modes have Bose–Einstein statistics, and the structure is frozen at every temperature. Anharmonicity, the long free paths of sound waves, any electrons' heat and a film's interfaces are left out.", "known_error": "It usually reads low, and it failed its check on films. For about 55 bulk oxide glasses at room temperature, it gave a median 0.8 of the measured value, and 0.65 to 1.1 for eight in ten. About a quarter of those were measured as diffusivities, which we multiplied by our own heat capacities. For 19 oxide and nitride films the median was 0.8 too, but that range was 0.5 to 1.6, and it predicted the changes between one laboratory's films no better than assuming none. In–Zn and In–Ga–Zn oxides read 0.45 to 0.75, and no oxide of Hf or Zr could be checked. Other temperatures are nearly unchecked, and the cold values can be much lower still, as Si₃N₄'s was at 100 K.", "at_300_k_w_per_m_k": 0.927, "along_x_y_and_z_at_300_k_w_per_m_k": [0.906, 0.922, 0.953], "by_temperature_w_per_m_k": {"100 K": 0.423, "150 K": 0.61, "200 K": 0.747, "250 K": 0.849, "300 K": 0.927, "400 K": 1.03, "500 K": 1.1, "600 K": 1.14}}, "dielectric_response": {"method": "Perturbation theory in r²SCAN+rVV10 by our DFT code, on a shifted 2×2×2 mesh, with the ions' part from the harmonic modes at Γ. One soft mode can dominate that part in a cell.", "known_error": "These weren't themselves checked against measurements. In 356 oxide cells both constants were a median 2% above those of a method in VASP, whose static constant erred by about 25% against measured oxides. That one was 1.6 to 1.8 times too high for five of nine films with much La or Zr, and only 0.4 to 0.6 of the four highest measured constants, those of Nb₂O₅, SrTa₂O₆, LaLuO₃ and a bismuth borate.", "electronic_dielectric_constant": 3.24, "static_dielectric_constant": 8.23, "mean_born_charges_e": {"Al": 2.88, "Mg": 2.09, "N": -2.27, "O": -1.99, "Si": 3.32, "Zr": 4.53}}, "run_times": ["r²SCAN+rVV10 relaxation, perturbation theory with a field and Allen–Feldman sums in our DFT code (101 atoms): 408 s on 16 vCPUs (AMD EPYC)."]}